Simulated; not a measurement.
{"formula": "LaCrSeO6", "space_group": "P-31c", "property": "lattice thermal conductivity", "of": {"temperature_K": 600}, "method": {"name": "the phonons' Boltzmann equation with three-phonon, four-phonon and isotope scattering but none by spins, and wave-like tunnelling between branches, on forces from r²SCAN+U", "program": "The DFT code, phono3py 4.13 and FourPhonon 1.3, with our own scripts for the force constants", "known_error": "In our test of r²SCAN near 300 K on 44 crystals that are bonded in three dimensions, it lay typically 13% above single crystals' measured values and 50% above polycrystals', and one in ten was off by a factor of 2. None of those was a metal or a magnet, or held hydrogen."}, "notes": ["The crystal is taken as perfectly ordered, and any mixing of its elements on one kind of site, as in a solid solution, would usually lower the conductivity, and greatly if their masses differ widely.", "The conductivity is a mean over directions, for the perfect lattice as it is at 0 K, whether or not that survives to this temperature.", "The force constants were fitted to the forces in 40 randomly displaced supercells, with Born charges found by perturbation theory with PBEsol+U, on the crystal as relaxed in that, with a U of 2.8 eV on Cr.", "The strongest bonds set the cubic forces' share, which says little of a loosely held atom.", "The carriers' medians are weighted by the heat that each mode carries, and that of the free path needn't be the product of the other two. These medians follow whichever modes still carry the heat, so more scattering can raise them.", "Branches are counted from the lowest at each wavevector.", "The phonons' mesh has 405 wavevectors, and a listed mode's share of the heat is that of all its equivalent wavevectors together. The modes nearest Γ also stand for the longer waves that the mesh misses, so their shares, and those of the lowest frequencies, depend on the mesh.", "Tunnelling between branches is in the conductivity, and is left out of the shares of the heat and of the medians.", "The heat capacity and the diffusivity too are the vibrations' alone.", "Wavevectors q are in the reciprocal axes of the conventional cell.", "The remaining notes are on the crystal's structure and ground state.", "In our tests on oxides, the gap in r²SCAN with a U missed measured ones by 0.5 eV on average, and was about as often too wide as too narrow.", "r²SCAN+U can choose the wrong magnetic order, or give one to a crystal that really has none."], "caution": "Some of these results are doubtful; see the notes after them.", "structure": {"cell": {"a": 5.02, "c": 10.336}, "sites": [["La", "2b", 0, 0, 0], ["Cr", "2c", "1/3", "2/3", 0.25], ["Se", "2d", "2/3", "1/3", 0.25], ["O", "12i", 0.0247, 0.3871, 0.6498]], "relaxed_in": "r²SCAN+U (U = 1 eV on Cr)", "starting_structure": "a calculated one from the Open Quantum Materials Database"}, "values": {"conductivity_W_per_m_K": 3.7, "conductivity_by_axis_W_per_m_K": {"a": 4.2, "b": 4.2, "c": 2.8}, "isotopically_pure_conductivity_W_per_m_K": 3.7, "conductivity_in_100_nm_grains_W_per_m_K": 3.2, "conductivity_by_axis_within_one_100_nm_grain_W_per_m_K": {"a": 3.6, "b": 3.6, "c": 2.4}, "frequency_below_which_heat_is_carried_in_100_nm_grains_cm-1": {"50%": 88, "90%": 355}, "percent_of_heat_by_the_lowest_three_branches_in_100_nm_grains": 46, "lattice_thermal_diffusivity_mm2_per_s": 1.2, "isochoric_heat_capacity_MJ_per_m3_K": 3.02, "heat_carriers": {"median_free_path_nm": 7.4, "median_speed_km_per_s": 2.7, "median_lifetime_ps": 3.0, "percent_of_heat_capacity_that_carries_half_the_heat": 2.3}, "frequency_below_which_heat_is_carried_cm-1": {"50%": 81, "90%": 346}, "percent_of_heat_by_frequency_cm-1": {"0 to 50": 19, "50 to 100": 43, "100 to 150": 12, "150 to 200": 5, "200 to 250": 4, "250 to 300": 4, "300 to 350": 5, "350 to 400": 4, "400 to 450": 1, "over 450": 5}, "percent_of_heat_by_branch": {"1": 15, "2": 16, "3": 22, "4": 5, "5": 8, "6": 3, "7 to 54": 32}, "modes_that_carry_the_most_heat": [{"branch": 3, "at": "q = (1/9, 0, 0)", "equivalent_wavevectors": 6, "frequency_cm-1": 60, "speed_km_per_s": 6.6, "lifetime_ps": 10, "percent_of_heat": 7.3}, {"branch": 3, "at": "q = (1/9, 0, 1/5)", "equivalent_wavevectors": 12, "frequency_cm-1": 69, "speed_km_per_s": 6.0, "lifetime_ps": 4.8, "percent_of_heat": 4.7}, {"branch": 2, "at": "q = (1/9, 0, 1/5)", "equivalent_wavevectors": 12, "frequency_cm-1": 37, "speed_km_per_s": 3.4, "lifetime_ps": 15, "percent_of_heat": 4.7}, {"branch": 1, "at": "q = (1/9, 0, 1/5)", "equivalent_wavevectors": 12, "frequency_cm-1": 35, "speed_km_per_s": 3.9, "lifetime_ps": 9.5, "percent_of_heat": 3.8}, {"branch": 3, "at": "q = (0, 0, 1/5)", "equivalent_wavevectors": 2, "frequency_cm-1": 40, "speed_km_per_s": 6.0, "lifetime_ps": 18, "percent_of_heat": 2.9}, {"branch": 2, "at": "q = (1/9, 0, 0)", "equivalent_wavevectors": 6, "frequency_cm-1": 35, "speed_km_per_s": 4.0, "lifetime_ps": 7.8, "percent_of_heat": 2.1}, {"branch": 5, "at": "q = (1/9, 0, 2/5)", "equivalent_wavevectors": 12, "frequency_cm-1": 90, "speed_km_per_s": 4.6, "lifetime_ps": 4.0, "percent_of_heat": 1.8}, {"branch": 5, "at": "q = (1/9, 1/9, 0)", "equivalent_wavevectors": 6, "frequency_cm-1": 96, "speed_km_per_s": 4.8, "lifetime_ps": 4.0, "percent_of_heat": 1.1}], "heat_capacity_weighted_anharmonic_linewidth_percent_of_frequency": 2.3, "cubic_forces_at_classical_thermal_displacements_percent_of_harmonic": 17, "four_phonon_percent_of_heat_carrying_phonons_scattering": 9, "tunnelling_percent_of_conductivity": 15}, "ground_state": {"method": "r²SCAN+U", "program": "dft", "energy_above_hull_meV_per_atom": 52, "magnetic_order": "antiferromagnetic"}, "notes_on_the_results": {"notes": ["The forces are those of the antiferromagnetic state that was calculated, at 0 K. Its spins then have less symmetry than the crystal, so the fit averages the force constants over their domains, and misses the harmonic forces by 0.9%. Heat that the spins carry is left out, and so is their scattering of phonons. That scattering would lower the lattice's part, above all where the spins are disordered. In our test at 300 K, MnF₂, MnO and MnTe, and NiO and Fe₂O₃ with a U, came out at 0.7 to 1.4 times their measured conductivities, but Cr₂O₃ at 3.4 times.", "The conductivity would be 9% higher without four-phonon scattering, and unchanged in the relaxation-time approximation.", "Our own correction for the longest sound waves, which phono3py's mesh samples poorly, gives 9% of the conductivity.", "The grains' walls are taken to scatter every phonon. The conductivity in grains includes 0.54 W/(m K) of tunnelling, which was calculated again with the walls' scattering added to the modes' widths. The values by axis within one grain include tunnelling.", "Tunnelling isn't calculated again for the mean values without four-phonon scattering and with one isotope of each element, but is held at 0.54 W/(m K).", "By the fitted force constants, the lowest optical mode at Γ is 91 cm⁻¹, moving the atoms mostly perpendicular to c, with 44% of its kinetic energy on O, 34% on Se and 23% on Cr; and the lowest mode of the waves that double the cell, at M, is 34 cm⁻¹, moving the atoms mostly perpendicular to c, with 57% of its kinetic energy on La, 23% on O and 12% on Se. Under 40 cm⁻¹ the fit can be off by tens of cm⁻¹, and can hide a weak instability. A mode can be low because its atoms are heavy, so these shares needn't show which atom is held most loosely.", "A separate calculation of its harmonic spectrum, by frozen waves, found no imaginary mode at its own wavevectors."]}, "run_times": {"this_property": ["Drawing of randomly displaced supercells: 3 s on 4 vCPUs (AMD EPYC).", "r²SCAN+U single point, 44 runs (spin-polarised): from 32 s (180 atoms, 2 k-points) to 3.0 min (144 atoms, 4 k-points) on 16 vCPUs, summing to 51 min.", "PBEsol+U single point, 2 runs (36 atoms, spin-polarised): 11 s (24 k-points) and 41 s (96 k-points) on 16 vCPUs (Intel Xeon).", "PBEsol+U relaxation (36 atoms, 24 k-points, spin-polarised, 5 steps): 16 s on 16 vCPUs (Intel Xeon).", "PBEsol+U single point with band energies, 2 runs (36 atoms, 96 k-points, spin-polarised): 26 s (bands at 28 k-points) and 36 s (bands at 65 k-points) on 16 vCPUs (AMD EPYC).", "PBEsol+U DFPT permittivity and Born charges with their ground state (36 atoms, 40 k-points, further k-points of its own for the field's response, spin-polarised): 1.9 min on 16 vCPUs (Intel Xeon).", "phono3py and FourPhonon, phonon Boltzmann transport with three-phonon scattering and randomly sampled four-phonon processes, after a fit of force constants to given forces (18 atoms, 405 three-phonon q-points): 3.5 min on 16 vCPUs (AMD EPYC).", "Together these used 16 vCPU-hours."]}}